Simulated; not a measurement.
{"formula": "Sr5CrN5", "space_group": "C2/m", "property": "electric field gradients and quadrupole couplings", "method": {"name": "r²SCAN", "program": "dft", "known_error": "In our tests on 74 crystals, 83 quadrupole couplings of various elements lay typically 10% from the measured ones, and within 25% four times in five, though small ones can be far off."}, "notes": ["The gradients are for atoms at rest. Vzz is the tensor's principal value of largest size. A coupling is the size of eQVzz/h, for the isotope's tabulated quadrupole moment Q (Stone, IAEA, INDC(NDS)-0833, 2021). A site's number counts its element's sites in the structure's order."], "caution": "Some of these results are doubtful; see the notes after them.", "structure": {"cell": {"a": 10.031, "b": 11.181, "c": 8.948, "beta": 110.74}, "sites": [["Sr", "4i", 0.0748, 0, 0.1969], ["Sr", "4i", 0.337, 0, 0.0097], ["Sr", "4i", 0.3901, 0, 0.6137], ["Sr", "8j", 0.1728, 0.2687, 0.7586], ["Cr", "4g", 0, 0.243, 0], ["N", "4i", 0.3423, 0, 0.3147], ["N", "8j", 0.0663, 0.3333, 0.1691], ["N", "8j", 0.1326, 0.1495, 0.9855]], "relaxed_in": "r²SCAN", "starting_structure": "a guess, made by putting other elements into another crystal's structure, and relaxing or resizing it with learned potentials"}, "values": {"sites": {"Sr1": {"Vzz_1e21_V_per_m2": -12.0, "asymmetry": 0.1, "isotope": "87Sr", "quadrupole_coupling_size_MHz": 88.3, "highest_NQR_line_MHz": 14.7}, "Sr2": {"Vzz_1e21_V_per_m2": 3.82, "asymmetry": 0.29, "isotope": "87Sr", "quadrupole_coupling_size_MHz": 28.1, "highest_NQR_line_MHz": 4.66}, "Sr3": {"Vzz_1e21_V_per_m2": -10.8, "asymmetry": 0.34, "isotope": "87Sr", "quadrupole_coupling_size_MHz": 79.8, "highest_NQR_line_MHz": 13.2}, "Sr4": {"Vzz_1e21_V_per_m2": -7.22, "asymmetry": 0.83, "isotope": "87Sr", "quadrupole_coupling_size_MHz": 53.2, "highest_NQR_line_MHz": 8.36}, "Cr": {"Vzz_1e21_V_per_m2": 0.59, "asymmetry": 0.12, "isotope": "53Cr", "quadrupole_coupling_size_MHz": 2.14, "highest_NQR_line_MHz": 1.07}, "N1": {"Vzz_1e21_V_per_m2": 2.03, "asymmetry": 1.0, "isotope": "14N", "quadrupole_coupling_size_MHz": 1.0, "highest_NQR_line_MHz": 1.0}, "N2": {"Vzz_1e21_V_per_m2": -1.18, "asymmetry": 0.41, "Vzz_axis": "towards a neighbouring Cr", "isotope": "14N", "quadrupole_coupling_size_MHz": 0.582, "highest_NQR_line_MHz": 0.496}, "N3": {"Vzz_1e21_V_per_m2": 0.58, "asymmetry": 0.51, "Vzz_axis": "at 74° to its shortest bond (to Cr)", "isotope": "14N", "quadrupole_coupling_size_MHz": 0.285, "highest_NQR_line_MHz": 0.25}}}, "ground_state": {"method": "r²SCAN", "program": "dft", "energy_above_hull_meV_per_atom": 2, "magnetic_order": "none"}, "notes_on_the_results": {"notes": ["By Löwdin's projections, N1's p orbital along the axis of Vzz holds 1.35 electrons, and the two across it 1.42 each on average; N2's p orbital along the axis of Vzz holds 1.35 electrons, and the two across it 1.37 each on average; N3's p orbital along the axis of Vzz holds 1.37 electrons, and the two across it 1.36 each on average. These counts move charge from anions to cations, so they compare only between sites with like neighbours, and to about 0.03 electron. In our tests an imbalance of under 0.2 electron followed the gradient poorly.", "Where the asymmetry is near 1, Vzz's sign and axis say little.", "The remaining notes are on the crystal's structure and ground state.", "In r²SCAN, a gap as narrow as this crystal's is often half the real one, or less."]}, "run_times": {"this_property": ["r²SCAN single point with electric field gradients (22 atoms, 100 k-points): 18 s on 16 vCPUs (AMD EPYC).", "r²SCAN single point (22 atoms, 100 k-points): 23 s on 16 vCPUs (AMD EPYC).", "Together these used 11 vCPU-minutes."]}}